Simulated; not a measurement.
{"formula": "BaAsS3", "space_group": "Pna2_1", "property": "orbital make-up of the electronic states", "method": {"name": "r²SCAN+rVV10, with Löwdin's projections of the states", "program": "our DFT code", "known_error": "In our tests on 61 crystals, our DFT code and VASP agreed within 0.05 eV on a centre and 1 point on a share nine times in ten, but another choice of orbitals often changes a share by 10 to 60% of itself, and typically moves a centre by 0.1 eV, or by 0.3 for an early metal's d and 0.7 for a metal's p."}, "notes": ["Our DFT code projects the states on free atoms' orbitals, made orthogonal by Löwdin's method, and our own script averages over energy, so counts and shares are approximate.", "A shell's centre is the mean energy of the middle 80% of its filled states, over all its element's atoms, and its marks are the means around their 10% and 90% points. Its count includes its share of the bonds, so a formally empty shell has one too.", "Energies are from the Fermi level, and states are counted down to −17 eV. A shell may have gaps between its marks, so its centre is a mean and needn't be a level. Weight in a distant band can pull a mark far out, and the centre too.", "Densities of states are of both spins, and are converged to about 5%, except beside narrow peaks and in dips. Those at the Fermi level are averaged over about 0.1 eV, so beside a steep edge they take in its tail.", "The rest of the states lies in shells that aren't named, such as most elements' outer s, or in no orbital, as between the atoms. Most metals' empty p shells aren't projected on, so their neighbours' counts and shares take in part of that weight.", "The empty d shell of Ba is projected on for the shares, and not for the counts.", "The d shell of Ba is wide enough to take in part of the neighbours' states, so its weight at the Fermi level can be too high.", "These states are calculated without spin–orbit coupling, which would split Ba 5p."], "caution": "The crystal's structure or ground state is in some doubt; see the notes after the results.", "values": {"filled_shells": {"Ba 5p": {"electrons_per_atom": 6.0, "centre_eV": -12.21, "lower_mark_eV": -13.0, "upper_mark_eV": -11.6}, "As 4s": {"electrons_per_atom": 1.6, "centre_eV": -11.73, "lower_mark_eV": -15.2, "upper_mark_eV": -4.7}, "As 4p": {"electrons_per_atom": 2.8, "centre_eV": null, "lower_mark_eV": null, "upper_mark_eV": -2.1}, "S 3p": {"electrons_per_atom": 4.8, "centre_eV": -2.27, "lower_mark_eV": -5.6, "upper_mark_eV": -0.8}}, "states_at_the_fermi_level_per_eV_per_atom": 0.16, "mean_states_per_eV_per_atom_in_ranges_from_the_fermi_level": {"−1.5 to 0 eV": 0.73, "−0.3 to 0 eV": 0.28, "0 to 0.3 eV": 0.16, "0 to 1.5 eV": 0.13}, "shares_at_the_fermi_level_percent": {"S 3p": 63, "As 4p": 17, "As 4s": 11, "Ba 5d": 3, "the rest": 5}, "states_at_the_fermi_level_per_eV_per_atom_of_its_element": {"Ba 5d": 0.024, "As 4s": 0.092, "As 4p": 0.14, "S 3p": 0.17}}, "structure": {"cell": {"a": 8.275, "b": 6.784, "c": 9.355}, "sites": [["Ba", "4a", 0.0848, 0.0446, 0], ["As", "4a", 0.0898, 0.5404, 0.2193], ["S", "4a", 0.0178, 0.4429, 0.5], ["S", "4a", 0.1954, 0.8203, 0.2829], ["S", "4a", 0.215, 0.8252, 0.7149]], "relaxed_in": "r²SCAN+rVV10", "starting_structure": "a calculated one from the Alexandria database"}, "ground_state": {"method": "r²SCAN+rVV10", "program": "our DFT code", "energy_above_hull_meV_per_atom": 100, "magnetic_order": "none"}, "notes_on_the_results": {"notes": ["Part of As 4p lies far down, among the s bands, which pull its lower mark down to −12.9 eV, and can pull its centre too, which comes out at −5.74 eV, so neither is given as a value.", "Within 1.5 eV of the Fermi level the density of states, per eV and atom and averaged over about 0.1 eV, is highest (1.34) at −1.40 eV. It stays above half of that from −2.28 to −0.78 eV, which reaches beyond those 1.5 eV. Within 1.5 eV of the Fermi level it is lowest (0.000) at the upper end of that range.", "The remaining notes are on the crystal's structure and ground state.", "Another structure of this formula, one built by analogy with a form of BaPS₃, in space group P2_1/c, lies 95 meV per atom below the crystal.", "The ground state's bands, in r²SCAN+rVV10, touch or overlap only slightly, and that functional can close a real gap."]}, "run_times": {"this_property": ["Our DFT code, r²SCAN+rVV10 single point with density of states, 2 runs (20 atoms, 120 k-points, 560-point k-mesh for the density of states): 2.5 to 3.9 min each on 16 vCPUs (Intel Xeon).", "Of these, the runs added for the analysis of the shells (methods run: r²SCAN+rVV10) used 40 vCPU-minutes.", "Of these, the runs added for the analysis of the Fermi level (methods run: r²SCAN+rVV10) used 63 vCPU-minutes.", "A calculation may also rest on runs that weren't added for it."]}}